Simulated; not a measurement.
{"property": "binding energies and charge levels of a defect pair", "host": "wurtzite GaN", "formula": "GaN", "space_group": "P6_3mc", "defect": "As on a site of N next to an interstitial Li", "symbol": "As_N–Li_i", "method": "The defects' values and the gaps are calculated by DFT, and not measured. The main ones are the hybrid HSE06's, with r²SCAN's beside them where those were obtained. The program is the DFT code, a plane-wave PAW code, at 420 eV, with one mean-value k-point in each supercell. In every functional the cell is held at r²SCAN's lattice, and the host's sites and the distances between them are r²SCAN's. At each charge r²SCAN relaxed many starts in the small cell (sites, bonds made or broken, spins and random moves), and the best of those in the main cell. HSE06 then relaxed the best few at the charges that might be stable, with further starts where a carrier might settle on one atom. Charged cells have Kumagai and Oba's correction (Phys. Rev. B 89, 195205), by our own code, with the static permittivity. Band edges are the perfect crystal's in the same functional, a hybrid's from a coarse mesh plus r²SCAN's change to a fine one, and they aren't shifted to the measured gap. As a check of the size, r²SCAN's lowest structures were relaxed again in the large cell. There is no spin–orbit coupling, dispersion term or vibrational energy. Each run's spin is collinear and fixed. Open shells with no net spin were tried only on dangling bonds in a covalent crystal, or where some moments had turned over by themselves. Holes on separate anions were mostly tried only with parallel spins, so their net spin is undecided.", "known_error": "Against 60 measured levels of pairs, most of them in Si and none a deep one in an oxide, this method's HSE06 missed by 0.09 eV on average and by at most 0.42, so close levels or spins may be in the wrong order, and 14 of the 60 came out metastable or at or beyond a band's edge. Against 18 measured binding energies HSE06 missed by 0.21 eV on average and by at most 0.74, nearly always binding too strongly. Other functionals' values weren't checked against measurements. Levels in wide-gap oxides and nitrides are probably less sure, since they move with the share of exact exchange. The large cell moved about 95% of r²SCAN's levels and bindings by 0.09 eV or less, though it tends to move a layered host's further. Searching 61 defects again, with three times the random moves, found a lower state in HSE06 for 5 of them, by 0.2 to 0.5 eV, and at 7 of 183 stable charges.", "definitions": "The two parts are nearest neighbours of their kinds of site, and an interstitial lies beside its partner or on an atom beside it. A binding energy is the separate parts' energy less the pair's, so it's positive where they attract. At a fixed charge the parts share it in the cheapest way that their counted states allow, which may leave a hole (h⁺) or an electron (e⁻) to the crystal. At a given Fermi level each has its own stable charge, and electrons come and go at that level. A neutral defect is the lowest of its neutral state and its charged ones with their carriers given to the crystal, at the band's edge or self-trapped. Each charge has the lowest sites, shape and spin that were found for it, so a level may join states on unlike sites. Levels are thermodynamic. Stable charges, structures and unlabelled values are HSE06's. A level at or just beyond an edge is of a localised state, and may lie inside the real gap, above all where HSE06's is too narrow. Another functional's values are for the same charges, from its own valence band, and may lie outside its own gap. They're left out where no such state was obtained in it, or its lowest isn't counted. A state isn't counted if a carrier has over 30% of its weight spread on the far half of the atoms, so shallow, hydrogen-like levels are missing, and such a donor or acceptor shows as charged across the gap. Nor is one in which the host breaks down at an extreme charge, by joining its anions with more holes than the parts bring or by further atoms leaving their sites, though most that have a milder charge's shape do count, as do most pairs with v_O at +2. Such states weren't searched in full. A state's energy is its cell's less the perfect cell's, with its electrons exchanged at the valence band's top and no reservoir for its atoms. Its nearest atoms are in Å from its middle. An atom's moment is the spin in its share of the cell, which can be a neighbour's dangling bond's. A small v is a vacancy.", "notes_with_values_in_HSE06_unless_they_name_another_method": [], "band_gap_eV": {"HSE06": 3.2, "r2SCAN": 2.35}, "binding_energies": {"at_fixed_charge": [{"reaction": "As_N(+1) + Li_i(+1) → As_N–Li_i(+2)", "binding_eV": {"HSE06": -0.1, "r2SCAN": -0.08, "r2SCAN_in_the_large_cell": -0.05}}, {"reaction": "As_N(0) + Li_i(+1) → As_N–Li_i(+1)", "binding_eV": {"HSE06": 0.29, "r2SCAN": 0.28, "r2SCAN_in_the_large_cell": 0.29}}], "by_fermi_level_in_HSE06": [{"fermi_level": "the valence band's top", "reaction": "As_N(+1) + Li_i(+1) → As_N–Li_i(+2)", "binding_eV": {"HSE06": -0.1}}, {"fermi_level": "mid-gap", "reaction": "As_N(0) + Li_i(+1) → As_N–Li_i(+1)", "binding_eV": {"HSE06": 0.29}}, {"fermi_level": "the conduction band's bottom", "reaction": "As_N(0) + Li_i(+1) → As_N–Li_i(+1)", "binding_eV": {"HSE06": 0.29}}], "between_neutral_defects_in_HSE06": {"binding_eV": {"HSE06": 0.29}, "with_their_carriers_in_the_crystal": ["As_N–Li_i(+1)", "Li_i(+1)"]}}, "stable_charges_in_HSE06": [2, 1], "charge_transition_levels": [{"transition": "(+2/+1)", "above_valence_band_eV": {"HSE06": 0.01, "r2SCAN": -0.3, "r2SCAN_in_the_large_cell": -0.29}, "below_conduction_band_in_HSE06_eV": 3.18}], "parts_alone": {"As_N": {"stable_charges_in_HSE06": [1, 0], "charge_transition_levels": [{"transition": "(+1/0)", "above_valence_band_eV": {"HSE06": 0.4, "r2SCAN": 0.06, "r2SCAN_in_the_large_cell": 0.05}, "below_conduction_band_in_HSE06_eV": 2.79}]}, "Li_i": {"stable_charges_in_HSE06": [1], "charge_transition_levels": []}}, "states": [{"method": "HSE06", "charge": 4, "stable_for_fermi_levels_eV": null, "net_spin_μB": 1, "structure": "One As lies 0.53 Å from a 4-fold site of N, with 1 N at 1.96 Å and 4 Ga at 2.32 to 2.59 Å. One Li lies between the sites, with 3 N at 1.97 to 1.98 Å and 6 Ga at 2.32 to 2.45 Å. Those two atoms are 2.76 Å apart. Of the host's other atoms, these have drawn together: Ga–N from 3.23 to 2.18 Å, Ga–Ga from 3.18 to 2.66 Å and Ga–Ga from 3.18 to 2.66 Å. Of the host's other atoms, these have drawn apart: N–Ga from 1.95 to 3.06 Å. Its largest moments, in μB, are 0.47 on As and 0.10 on N.", "energy_eV": {"HSE06": -4675.489}, "of_which_Kumagai_Oba_correction_eV": 2.96}, {"method": "HSE06", "charge": 3, "stable_for_fermi_levels_eV": null, "net_spin_μB": 2, "structure": "One As lies on a 4-fold site of N, with 4 Ga at 2.33 to 2.41 Å and 1 Li at 2.61 Å. One Li lies between the sites, with 3 N at 1.96 to 1.97 Å, 6 Ga at 2.33 to 2.44 Å and 1 As at 2.61 Å. Those two atoms are 2.61 Å apart. Its largest moments, in μB, are 0.76 on As, 0.12 on N and 0.10 on N.", "energy_eV": {"HSE06": -4676.028}, "of_which_Kumagai_Oba_correction_eV": 1.841}, {"method": "HSE06", "charge": 2, "stable_for_fermi_levels_eV": [0.0, 0.01], "net_spin_μB": 1, "structure": "One Li lies between the sites, with 3 N at 1.98 to 1.99 Å, 6 Ga at 2.34 to 2.45 Å and 1 As at 2.57 Å. One As lies on a 4-fold site of N, with 4 Ga at 2.31 to 2.38 Å and 1 Li at 2.57 Å. Those two atoms are 2.57 Å apart. Its largest moments, in μB, are 0.40 on As.", "energy_eV": {"HSE06": -4676.506}, "of_which_Kumagai_Oba_correction_eV": 0.924, "nearest_atoms": ["Li 0.76 0.44 0.93", "As -0.76 -0.44 -0.93", "N 2.35 1.36 1.68", "N -0.76 1.41 1.75", "N 0.85 -1.36 1.76", "Ga -0.88 1.74 -0.19", "Ga 1.07 -1.63 -0.18", "Ga -0.83 -0.47 -3.25", "Ga 2.48 1.43 -0.32", "Ga -0.86 -0.49 2.38", "Ga -2.71 -1.56 -0.15", "Ga 0.82 2.39 2.42", "Ga 2.48 -0.48 2.42", "N 0.83 2.34 -0.88", "N 2.45 -0.46 -0.88"]}, {"method": "HSE06", "charge": 1, "stable_for_fermi_levels_eV": [0.01, 3.2], "net_spin_μB": 0, "structure": "One Li lies between the sites, with 3 N at 1.98 to 1.99 Å, 6 Ga at 2.35 to 2.45 Å and 1 As at 2.56 Å. One As lies on a 4-fold site of N, with 4 Ga at 2.27 to 2.28 Å and 1 Li at 2.56 Å. Those two atoms are 2.56 Å apart.", "energy_eV": {"HSE06": -4676.492}, "of_which_Kumagai_Oba_correction_eV": 0.31, "nearest_atoms": ["Li 0.77 0.44 0.92", "As -0.77 -0.44 -0.92", "N 0.86 -1.35 1.74", "N -0.74 1.42 1.74", "N 2.37 1.37 1.66", "Ga -2.62 -1.51 -0.16", "Ga -0.77 -0.44 -3.20", "Ga -0.84 1.73 -0.23", "Ga 1.08 -1.59 -0.23", "Ga 2.49 1.43 -0.34", "Ga -0.86 -0.50 2.36", "Ga 0.83 2.39 2.40", "Ga 2.49 -0.47 2.40", "N 0.86 2.38 -0.90", "N 2.50 -0.45 -0.90"], "next_state_found": {"method": "HSE06", "higher_by_eV": {"HSE06": 0.27}, "net_spin_μB": 0, "structure": "One As lies on a 4-fold site of N, with 1 Li at 2.23 Å and 4 Ga at 2.25 to 2.31 Å. One Li lies between the sites, with 3 N at 1.96 to 2.44 Å, 1 As at 2.23 Å and 6 Ga at 2.28 to 2.59 Å. Those two atoms are 2.23 Å apart."}}], "search": {"charges_tried": [-1, 0, 1, 2, 3, 4, 5], "r2SCAN_relaxations_in_the_small_cell": 390, "r2SCAN_relaxations_in_the_main_cell": 37, "HSE06_relaxations": 10}, "host_crystal": {"lattice": "relaxed in r²SCAN", "primitive_cell_Å": ["3.1830 0.0000 0.0000", "-1.5915 2.7566 0.0000", "0.0000 0.0000 5.1833"], "atoms_Å": ["Ga 0.0000 1.8377 0.0001", "Ga 1.5915 0.9189 2.5917", "N 0.0000 1.8377 1.9530", "N 1.5915 0.9189 4.5447"], "static_permittivity_in_r2SCAN_xx_yy_zz": [9.6, 9.6, 10.6], "supercells": {"small": {"atoms": 72, "nearest_image_Å": 9.9}, "main": {"atoms": 156, "nearest_image_Å": 12.6, "matrix": [[3, -1, 1], [-2, -3, 2], [1, -2, -2]], "k_point": [0.23, 0.27, 0.25]}, "large": {"atoms": 312, "nearest_image_Å": 16.4}}}, "run_times": ["search of many r²SCAN relaxations, four at a time, in the small cell, 10 runs (72 to 73 atoms): 754 to 1,417 s each on 16 vCPUs (AMD EPYC, Intel Xeon).", "r²SCAN relaxation, in the main cell, 38 runs: 49 to 385 s each on 8 vCPUs (AMD EPYC, Intel Xeon).", "HSE06 band edges, in the primitive cell (4 atoms): 11 s on 32 vCPUs (AMD EPYC).", "r²SCAN band edges, in the primitive cell, 2 runs (4 atoms): 6 to 9 s each on 32 vCPUs (AMD EPYC).", "HSE06 relaxation, in the main cell, 11 runs: 6 to 30 s each on one H100.", "r²SCAN relaxation, in the large cell: 58 s on 32 vCPUs (AMD EPYC).", "r²SCAN relaxation, in the large cell, 2 runs: 6 to 11 s each on one H100."]}